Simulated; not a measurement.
{"formula": "Cu3Ag", "space_group": "P4/mmm", "property": "dilute substitutional solute", "of": {"solute": "La"}, "method": {"name": "r²SCAN supercell, relaxed in a fixed cell and corrected for its strain", "program": "dft", "known_error": "In pure non-magnetic metals, plain r²SCAN missed 22 measured heats of solution by 0.13 eV on average and up to 0.5, 32 changes of volume by 0.6 Å³ and up to 3.8, with transition metals' the worst, and 18 bindings with a vacancy by 0.07 eV and up to 0.2, and all three heats at saturation were 0.3 to 0.7 eV too high; no compound was checked."}, "notes": ["One atom of La took the place of one of Ag or Cu in a supercell of 64 atoms that repeats every 10.4 Å, and the atoms were relaxed in the fixed cell. Each of three unlike sites was calculated.", "An element's sites are numbered in the order in which the structure lists them."], "caution": "Some of these results are doubtful; see the notes after them.", "structure": {"cell": {"a": 2.718, "c": 7.01}, "sites": [["Cu", "1a", 0, 0, 0], ["Cu", "2h", 0.5, 0.5, 0.2245], ["Ag", "1b", 0, 0, 0.5]], "relaxed_in": "r²SCAN", "starting_structure": "a calculated one from the Open Quantum Materials Database"}, "values": {"replaces": "Ag", "heat_of_solution_from_its_element_eV": 0.89, "chemical_potential_of_the_replaced_atom_for_that_heat_from_its_element_eV": 0.0, "heat_of_solution_at_saturation_eV": 2.07, "change_of_volume_Å3_per_solute_atom": 17.9}, "ground_state": {"method": "r²SCAN", "program": "dft", "energy_above_hull_meV_per_atom": 80, "magnetic_order": "none"}, "notes_on_the_results": {"notes": ["Its heat of solution on Ag is 0.89 eV, counted from double hcp La (space group P6_3/mmc). By these energies the host lies above a mixture of other phases, and so can't grow in equilibrium. The conditions that those would set stand in for its growth, with a chemical potential, counted from the element at 0 K, of 0.00 eV for Ag. The heat would be 1.08 eV on Cu1 and 1.27 eV on Cu2. At saturation the heat on Ag is 2.07 eV, with chemical potentials, counted from the elements at 0 K, of −1.18 eV for La and 0.00 eV for Ag, in equilibrium with elemental Ag and solid La₁₄Ag₅₁ from the Materials Project. The higher the heat at saturation, the less dissolves. The host lies 80 meV per atom above its competing phases of other formulas, and is taken as level with them for the chemical potentials, which is a convention: setting them by the host and some of those phases could move a heat by many times that much.", "With the La on Ag, relaxing moves the nearest atoms: 4 Ag by 0.12 Å outwards; 8 Cu by 0.11 Å outwards. The La stays on the site, and as nearest neighbours has 10 Cu at 2.84 to 3.40 Å and 4 Ag at 2.84 Å. By the cell's stress and the host's bulk modulus, each atom of La would swell the crystal by 17.9 Å³, or 138% of a mean atom's volume. For the fixed cell's strain, 0.11 eV has been taken off its energy there. For a large misfit, larger cells changed the heats by up to 0.2 eV in our three tests, and may change them by more. This state has no moments, and no run started with one on the solute.", "On Cu1 the La would change the volume by +24.6 Å³, and has 12 Cu at 2.74 to 2.93 Å and 2 Ag at 3.18 Å. On Cu2 it would change the volume by +23.8 Å³, and has 9 Cu at 2.68 to 2.89 Å and 4 Ag at 2.92 Å.", "No site between the atoms was calculated. Each cell was relaxed again after the La had been pushed 0.3 Å off its place, so that no symmetry could hold it. That lowered the cell's energy by 0.03 eV for the lone La on Ag, and the results above are for that form. A lower form may still have been missed. Zero-point motion and the entropy of vibrations are left out.", "The remaining notes are on the crystal's structure and ground state.", "Another structure of this formula, one from OQMD in space group P4/nmm, lies 22 meV per atom below the crystal."]}, "run_times": {"this_property": ["Choice of a supercell: 3 s on 16 vCPUs (AMD EPYC).", "r²SCAN single point, 3 runs (4 atoms, 3,072 k-points): 13 to 14 s each on 4 vCPUs (Intel Xeon), summing to 41 s.", "r²SCAN single point, 8 runs (64 atoms): from 24 s (3×3×3 k-mesh, spin-polarised) to 9.3 min (192 k-points) on 16 vCPUs, summing to 23 min.", "r²SCAN relaxation in a fixed cell, 10 runs (64 atoms, 3×3×3 k-mesh): from 27 s (4 steps) to 7.3 min (8 steps) on 16 vCPUs, summing to 25 min.", "Together these used 13 vCPU-hours.", "Its runs, timed or not, include those on the perfect crystal, but not any shared ones behind its elements' energies and its competing phases."]}}